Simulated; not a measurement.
{"formula": "Zn2SnO4", "space_group": "P4_122", "property": "a dopant's or impurity's charge states, levels and formation energy", "of": {"defect": "Ga on Zn's site", "site": ["Zn", "4a", 0, 0.225, 0]}, "series": ["Guests on Zn's site in Zn2SnO4 (P4_122)", "Ga on Zn's site in different crystals"], "results": {"r²SCAN": {"method": {"name": "r²SCAN supercell at one k-point, searched from several starting structures in PBEsol, corrected for its size, and set against HSE06's band edges, with the energies of the states that are stable or nearly so from a larger supercell of 280 atoms", "program": "VASP 6.6.1 for the supercells and the alignment of the band edges, and our DFT code for the host's permittivities, gap in HSE06 and competing phases, with our own scripts for the search, the relaxations and the size correction", "known_error": "As it's run here, 16 levels of single donors were 0.12 eV from measured ones on average, or 39% of their mean depth. It gave no value for 4 more, which may be the harder ones. The tests of the method as it's run here weren't blind: the calculation, and our rules for which values count, were refined after results on those cases had been seen, though nothing was fitted to them. With earlier builds and no larger supercell, a blind test missed our pass mark on 20 donors, whose depths were 0.15 eV from measured ones on average (75% of the mean depth). Formation energies were checked only for 8 interstitial 3d metals in Si, and were 0.43 eV (16%) from measured ones on average, and mostly too low.", "formation_energies": "They are VASP's, all lowered by 0.03 eV, which is our DFT code's difference from it on single points at a charge of +1, each with its own elements. That is because VASP's PAW files here are lighter."}, "values": {"host_band_gap_in_HSE06_eV": 3.27, "stable_charges": [1, 0], "further_charges_may_be_stable": true, "transition_levels": [{"charges": "+1/0", "rests_on": "a hydrogen-like model with r²SCAN's band mass", "above_valence_band_eV": 3.24, "below_conduction_band_eV": 0.03, "kind": "shallow donor"}], "formation_energy_with_fermi_level_at_valence_band_top_eV": {"+1": -2.86, "0": 0.39}, "formation_energy_with_fermi_level_in_mid_gap_eV": -1.22, "growth_for_these_energies": {"favours_the_defect": "most", "chemical_potentials_from_elements_at_0_K_eV": {"Ga": -1.2, "Zn": -0.48}, "in_equilibrium_with": ["the phases into which the crystal would decompose, in its place", "elemental Sn", "solid ZnO from the Materials Project", "solid SnO₂ from the Materials Project", "solid ZnGa₂O₄ from the Materials Project"]}}, "bader_charges": {"method": "Bader's partition of r²SCAN's density in our DFT code, on VASP's structures and spins, in units of e. They are usually much smaller than formal charges.", "by_the_cell's_charge": {"+1": {"guest": 1.98, "atom_that_it_replaces": 1.35, "nearest_neighbours": [{"element": "O", "count": 6, "mean_charge": -1.31, "in_the_perfect_crystal": -1.31}]}}}, "second_code": {"method": "Our DFT code repeated the stable states in r²SCAN as single points on VASP's structures and spins, with its own PAW files and its own energies of the elements. It then searched each for a lower electronic state, with the spin free and the atoms held. The structures, the band edges, any change in a larger supercell and any hydrogen-like estimate are taken from the first calculation, so those aren't checked.", "formation_energy_from_the_elements_in_mid_gap": {"VASP_eV": -1.92, "dft_eV": -1.95, "difference_as_percent": -1.6}, "search_by_charge": {"+1": "It found no state more than 0.05 eV lower."}}}, "HSE06": {"method": {"name": "HSE06 supercell at one k-point, with the atoms relaxed from where r²SCAN left them after a search in PBEsol, and corrected for its size, with r²SCAN's changes of energy in a larger supercell of 280 atoms", "program": "Our DFT code, after the semilocal runs in VASP 6.6.1, with our own scripts for the search, the relaxations and the size correction", "known_error": "As it's run here, 19 levels of single donors were 0.10 eV from measured ones on average, or 32% of their mean depth. It gave no value for 1 more, which may be the harder ones. The tests of the method as it's run here weren't blind: the calculation, and our rules for which values count, were refined after results on those cases had been seen, though nothing was fitted to them. With an earlier build of VASP, no larger supercell and the atoms held, a blind test missed our pass mark on 20 donors, whose depths were 0.13 eV from measured ones on average (59% of the mean depth)."}, "values": {"host_band_gap_eV": 3.31, "stable_charges": [1, 0], "further_charges_may_be_stable": true, "transition_levels": [{"charges": "+1/0", "rests_on": "a hydrogen-like model with r²SCAN's band mass", "above_valence_band_eV": 3.28, "below_conduction_band_eV": 0.03, "kind": "shallow donor"}]}}, "DD-RSH-CAM": {"method": {"name": "DD-RSH-CAM supercell at one k-point, with the atoms relaxed from where r²SCAN left them after a search in PBEsol, and corrected for its size, with r²SCAN's changes of energy in a larger supercell of 280 atoms", "program": "Our DFT code, after the semilocal runs in VASP 6.6.1, with our own scripts for the search, the relaxations and the size correction", "known_error": "As it's run here, 20 levels of single donors were 0.15 eV from measured ones on average, or 50% of their mean depth, and mostly too deep. The tests of the method as it's run here weren't blind: the calculation, and our rules for which values count, were refined after results on those cases had been seen, though nothing was fitted to them. With an earlier build of VASP, no larger supercell and the atoms held, a blind test missed our pass mark on 17 donors, whose depths were 0.19 eV from measured ones on average (79% of the mean depth)."}, "values": {"host_band_gap_eV": 4.78, "stable_charges": [1, 0], "further_charges_may_be_stable": true, "transition_levels": [{"charges": "+1/0", "rests_on": "a hydrogen-like model with r²SCAN's band mass", "above_valence_band_eV": 4.75, "below_conduction_band_eV": 0.03, "kind": "shallow donor"}]}}}, "agreement": "The functionals r²SCAN, HSE06 and DD-RSH-CAM agree that this defect can turn positive (a donor level), and that it is stable at a charge of +1 and 0. A level counts here however deep it is, and needn't dope the crystal. Further charges may be stable in each. The one level that can be compared is (+1/0): r²SCAN, HSE06 and DD-RSH-CAM make it shallow by the same hydrogen-like model, and differ by under 1% of the gap. These results aren't independent: the hybrids start from r²SCAN's structures and spins, or from each other's, and try no other charge, and r²SCAN takes HSE06's band edges.", "formation_energy_from_the_elements_in_mid_gap": {"about": "The guest comes from its element at 0 K, and any atom that it replaces returns to its own, so no compound limits their chemical potentials. The Fermi level is in the middle of HSE06's gap, and each method has its own lowest charge there. The elements have r²SCAN's structures and magnetic orders in each method, but for weak moments and moves worth under 0.05 eV, and any change that r²SCAN found in a larger supercell is added in each. Unless it's noted otherwise, the r²SCAN and rev-vdW-DF2 values are VASP's, shifted by our DFT code's difference from it on single points in r²SCAN. The HSE06 value comes from the same code and supercells as its levels, with no dispersion forces. The rev-vdW-DF2 value comes from single points in VASP on r²SCAN's structures and spins, at each charge within 0.5 eV of the lowest in r²SCAN. HSE06's and rev-vdW-DF2's formation energies haven't been checked against measurements.", "r²SCAN": {"program": "VASP, shifted towards our DFT code", "charge": 1, "energy_eV": -1.95}, "HSE06": {"program": "our DFT code", "charge": 1, "energy_eV": -1.94, "by_charge_with_fermi_level_at_valence_band_top_eV": {"+1": -3.59}}, "rev-vdW-DF2": {"program": "VASP, shifted towards our DFT code", "charge": 1, "energy_eV": -1.96}, "agreement": {"on_the_sign": "they agree", "spread_eV": 0.02, "spread_as_percent_of_the_mean_size": 1}}, "explaining_quantities": {"about": "These are for the first supercell, and the charges that came out stable, except those whose energy is only an estimate. Each functional relaxes from the last one's structure, and stops once it's predicted to gain under 8 meV more (16 in r²SCAN, after its first step), so distances may be a few hundredths of an Å off its own minimum, or still the last one's. One k-point can split bonds that should be equal, by as much as 6% for a soft centre in a narrow gap, and so a splitting of that size doesn't show a real distortion. A guest's move off its site may be false too. Orbitals are Kohn–Sham ones at the supercell's one k-point, which misses the band edges, and count from that functional's own valence-band top with no correction for the cell's charge, so they aren't transition levels. The nearest atoms needn't all be bonded.", "host_band_edges_on_r²SCAN's_structure_with_the_mean_potentials_aligned": {"r²SCAN": {"valence_band_top_eV": 0.0, "conduction_band_bottom_eV": 2.01}, "HSE06": {"valence_band_top_eV": -0.96, "conduction_band_bottom_eV": 2.31}}, "host_static_permittivity_in_r²SCAN_principal_values": [10.9, 10.9, 10.9], "r²SCAN": {"moments_and_shares": "within VASP's atomic spheres", "nearest_atoms_of_the_replaced_atom_Å": {"O": [2.05, 2.05, 2.11, 2.11, 2.22, 2.22]}, "by_charge": {"+1": {"nearest_atoms_Å": {"O": [1.96, 1.96, 2.0, 2.0, 2.08, 2.08]}, "guest_off_its_site_Å": 0.05, "largest_move_of_a_host_atom_Å": 0.12, "the_cell's_moment_μB": 0, "highest_filled_orbital": {"eV": -0.08, "percent_on_the_guest": 0}, "lowest_empty_orbital": {"eV": 2.63, "percent_on_the_guest": 1}}}}, "HSE06": {"moments_and_shares": "Hirshfeld's and Voronoi's, in our DFT code", "nearest_atoms_of_the_replaced_atom_Å": {"O": [2.05, 2.05, 2.11, 2.11, 2.22, 2.22]}, "by_charge": {"+1": {"nearest_atoms_Å": {"O": [1.96, 1.96, 2.0, 2.0, 2.08, 2.08]}, "guest_off_its_site_Å": 0.04, "largest_move_of_a_host_atom_Å": 0.12, "the_cell's_moment_μB": 0, "highest_filled_orbital": {"eV": -0.05, "percent_on_the_guest": 0}, "lowest_empty_orbital": {"eV": 3.94, "percent_on_the_guest": 1}}}}, "DD-RSH-CAM": {"moments_and_shares": "Hirshfeld's and Voronoi's, in our DFT code", "nearest_atoms_of_the_replaced_atom_Å": {"O": [2.05, 2.05, 2.12, 2.12, 2.22, 2.22]}, "by_charge": {"+1": {"nearest_atoms_Å": {"O": [1.95, 1.95, 2.0, 2.0, 2.07, 2.08]}, "guest_off_its_site_Å": 0.04, "largest_move_of_a_host_atom_Å": 0.13, "the_cell's_moment_μB": 0, "highest_filled_orbital": {"eV": -0.04, "percent_on_the_guest": 0}, "lowest_empty_orbital": {"eV": 5.43, "percent_on_the_guest": 1}}}}}, "structure": {"host": {"relaxed_in": "r²SCAN", "relaxed_by": "our DFT code", "cell": {"a": 6.133, "c": 8.615}, "sites": [["Zn", "4a", 0, 0.225, 0], ["Zn", "4c", 0.2538, 0.2538, 0.375], ["Sn", "4b", 0.5, 0.2339, 0], ["O", "8d", 0.0103, 0.2554, 0.7561], ["O", "8d", 0.2574, 0.4776, 0.9901]], "starting_structure": "a calculated one from the Alexandria database"}, "defect_in_r²SCAN": {"supercell_vectors_Å": [[6.133, 6.133, -8.615], [6.133, -6.133, -8.615], [-6.133, 6.133, -8.615]], "the_16_nearest_atoms_from_the_guest_by_charge_Å": {"+1": [["O", 1.47, -1.3, -0.02], ["O", -1.48, -1.29, 0.02], ["O", 0.04, 0.14, -2.0], ["O", -0.05, 0.14, 2.0], ["O", 1.48, 1.45, -0.07], ["O", -1.49, 1.45, 0.08], ["Zn", 1.4, -1.43, -2.17], ["Zn", -1.4, -1.43, 2.18], ["Sn", 3.07, 0.01, 0.0], ["Sn", 1.44, 1.65, -2.16], ["Sn", -3.08, 0.01, 0.0], ["Sn", -1.44, 1.65, 2.17], ["Zn", 1.55, -2.99, 1.09], ["Zn", -1.55, -2.99, -1.09], ["O", 2.91, 0.15, -2.06], ["O", -2.91, 0.15, 2.06]]}}}, "notes": {"on all the methods": ["Charges from +1 to −1 were calculated, in a supercell of 112 atoms whose images lie 12.2 Å apart. There, at one mean-value k-point, away from Γ, VASP relaxed 26 defect structures with PBEsol, and then, with r²SCAN, the best at each charge that the defect held. A relaxation stops, often at its first step in the second functional, once it is predicted to gain under 4 meV more in the first or 8 meV in the second (16 after its first step), and that gain is counted. One that runs out of steps may have up to 50 meV left. The size correction (after Kumagai and Oba) uses a static permittivity of 10.9. Of the structures in PBEsol, 4 began from random distortions on the reported site, at a charge of +1. Where PBEsol left other forms near the best there, the lowest few were relaxed in r²SCAN too. That stage found no clearly lower state that is counted. Each of two sites of Zn had its own search through the charges. The numbers here are for the site Zn1, on which the defect costs least in r²SCAN, to within 0.05 eV, at a charge of +1.", "At a charge of −1 the extra electrons spread widely from each of the search's usual starting structures that settled in PBEsol, whose conduction band lies too low. So four distorted starting structures were relaxed again at a k-point where that band lies 0.85 eV higher. None gave a settled structure with those electrons localised in the gap. A DX centre isn't ruled out.", "The levels on the other site are only for information, and are from r²SCAN's energies in the first supercell, counted from HSE06's valence-band top. On Zn2 it costs 0.28 eV more in mid-gap, and has (+1/0) shallow, about 0.028 eV from the conduction-band bottom by a hydrogen-like model.", "Only the nearest neighbours are listed, so longer bonds may be left out.", "An element's sites are numbered in the order in which the structure lists them.", "Every value leaves out spin–orbit coupling, which in r²SCAN hardly changes the host's gap.", "The host was relaxed with its symmetry kept. On a coarser k-mesh that both codes took, VASP's gap with the supercell's PAW files differs from our DFT code's in HSE06 by −0.052 eV (−1.6%), and in DD-RSH-CAM by −0.070 eV (−1.5%). The conduction-band bottom is set by our DFT code's gap, so depths below it from VASP's cells would change by as much against VASP's own.", "DD-RSH-CAM's share of exact exchange comes from the electronic permittivity in r²SCAN, and wasn't made self-consistent. Fitted to the screening in the random-phase approximation on r²SCAN's bands, its inverse range is 1.46 Å⁻¹.", "The search can still miss a lower structure. In 91 settled defects of a random sample, twelve further random starting structures at each charge that they held lowered the least energy at some Fermi level by over 0.1 eV in 11, in r²SCAN's first supercell. The median of those falls was 0.4 eV (17% of the gap), and the largest 1.9 eV. Counting unstable charges too, 27 of 424 states fell by over 0.1 eV. This record's values include no such further random structures.", "To scale any error here, 0.1 eV is 3.1% of this crystal's gap in HSE06. The tests and other runs of ours that the methods' notes cite mostly used earlier builds of the programs."], "on r²SCAN": ["Aligned by the mean electrostatic potential, HSE06's valence-band top lies 0.96 eV below r²SCAN's, and its conduction-band bottom 0.30 eV above r²SCAN's, whose gap is 2.01 eV with the supercell's settings. Unless it is said below, a deep level stays put while those edges move, so its depth changes by that edge's shift.", "With r²SCAN, VASP also relaxed the states that are stable or nearly so in a larger supercell, of 280 atoms whose images lie 16.2 Å apart, and corrected them likewise. That changed their energies by −0.02 eV at +1. The results include those changes, while the structures are the first cell's. Any other charge takes the change of the nearest one that was repeated. Counting from the valence-band top, the first cell alone gave (+1/0) shallow, about 0.028 eV from the conduction-band bottom by a hydrogen-like model.", "The level (+1/0) is shallow: no deeper state of its electron was found by a search that began in PBEsol, and a hydrogen-like model with a calculated band mass of 0.25 free-electron masses binds it by roughly 0.028 eV.", "At a charge of +1, it has 6 O at 1.96 to 2.08 Å, where Zn had 6 O at 2.05 to 2.21 Å.", "These energies put the crystal 7 meV per atom above its competing phases of other formulas, which is within the functional's error, so it is taken as level with them, which narrows the chemical potentials' range or fixes them.", "O₂ is taken as no richer than at 1000 K and 1 bar, and all else is at 0 K. With the Fermi level less than 2.86 eV above the valence-band top its energy is below zero, so it would form until it had pushed the Fermi level back.", "HSE06 often makes so wide a gap too narrow, by a few tenths of an eV or, in the widest, by over 2 eV, so levels may lie further from one edge or both than is given, and one just inside the true gap may be missed. The edges' error also passes into the formation energies of charged states, and of those with a shallow or localised carrier.", "The chemical potentials rest on energies at 0 K in r²SCAN, by our DFT code, of the elements, the host and any competing phases, each relaxed within its symmetry and searched for lower magnetic states in small cells. Those phases were picked from lists of known and predicted crystals by earlier calculations and learned potentials' estimates, so one may have been missed. Unmeasured cells that seem to be only the host with a little of the guest weren't counted."], "on HSE06": ["Our DFT code then relaxed the perfect cell and two of the defect's structures in HSE06, on the same lattice. The perfect cell's atoms moved by up to 0.02 Å, which gained 0.13 eV, and the defect's structures were given the same moves beforehand. The valence-band top and the gap of 3.31 eV are HSE06's by our DFT code for the crystal's own cell, whose atoms were relaxed likewise, but on a k-mesh and with its symmetry kept. That widened the gap by 0.04 eV.", "At each structure's end our DFT code searched for a lower electronic state, with the net spin free. The atoms were held in that search, so it can miss a state that is lower only once they have moved. For the states that count it found none more than 0.03 eV lower.", "With r²SCAN, VASP also relaxed the states that are stable or nearly so in a larger supercell, of 280 atoms whose images lie 16.2 Å apart, and corrected them likewise. That changed their energies by −0.02 eV at +1. HSE06 wasn't run in that cell, and its energies at those charges are given the same changes. Any other charge takes the change of the nearest one that was repeated.", "As the Fermi level rises through the gap, the defect's charge goes from +1 to 0. (+1/0) is shallow: no deeper state of its electron was found, and a hydrogen-like model with a calculated band mass of 0.25 free-electron masses binds it by roughly 0.028 eV. No negative state was found to be stable in the gap.", "Counting from the valence-band top, the study from r²SCAN's energies, in HSE06's gap of 3.27 eV on r²SCAN's structure, has (+1/0) shallow, about 0.028 eV from the conduction-band bottom by a hydrogen-like model.", "At a charge of +1, it has 6 O at 1.96 to 2.08 Å, where Zn had 6 O at 2.05 to 2.21 Å.", "In HSE06 some of the charge is in a band at a charge of 0, so that state is left out.", "The defect's own relaxation in HSE06 gained 0.02 eV at +1.", "These further numbers aren't settled. A state at a charge of 0 isn't counted, since some of the charge is in a band. If it is counted, then by HSE06's own states, at +1 and 0, (+1/0) lies 0.41 eV inside the conduction band. The energy of so spread an electron depends on the cell. At its one k-point, the perfect crystal's lowest empty level lies 0.71 eV above the conduction-band bottom, and the electron gains up to 0.10 eV by exchange with itself.", "A shallow level's depth isn't the hybrid's own, since the model takes the mass and permittivity that the study in r²SCAN used. HSE06 often makes so wide a gap too narrow, by a few tenths of an eV or, in the widest, by over 2 eV, so levels may lie further from one edge or both than is given, and one just inside the true gap may be missed."], "on DD-RSH-CAM": ["Our DFT code then relaxed the perfect cell and two of the defect's structures in DD-RSH-CAM, on the same lattice. The perfect cell's atoms moved by up to 0.04 Å, which gained 0.55 eV, and the defect's structures were given the same moves beforehand. The valence-band top and the gap of 4.78 eV are DD-RSH-CAM's by our DFT code for the crystal's own cell, whose atoms were relaxed likewise, but on a k-mesh and with its symmetry kept. That widened the gap by 0.08 eV. DD-RSH-CAM's share of exact exchange falls from 100% at short range to 24% at long range, which is the inverse of the crystal's electronic permittivity, and is half way between at 0.3 Å.", "At each structure's end our DFT code searched for a lower electronic state, with the net spin free. The atoms were held in that search, so it can miss a state that is lower only once they have moved. For the states that count it found none more than 0.03 eV lower.", "With r²SCAN, VASP also relaxed the states that are stable or nearly so in a larger supercell, of 280 atoms whose images lie 16.2 Å apart, and corrected them likewise. That changed their energies by −0.02 eV at +1. DD-RSH-CAM wasn't run in that cell, and its energies at those charges are given the same changes. Any other charge takes the change of the nearest one that was repeated.", "As the Fermi level rises through the gap, the defect's charge goes from +1 to 0. (+1/0) is shallow: no deeper state of its electron was found, and a hydrogen-like model with a calculated band mass of 0.25 free-electron masses binds it by roughly 0.028 eV. No negative state was found to be stable in the gap.", "Counting from the valence-band top, the study from r²SCAN's energies, in HSE06's gap of 3.3 eV, has (+1/0) shallow, about 0.028 eV from the conduction-band bottom by a hydrogen-like model.", "At a charge of +1, it has 6 O at 1.95 to 2.08 Å, where Zn had 6 O at 2.05 to 2.21 Å.", "In DD-RSH-CAM some of the charge is in a band at a charge of 0, so that state is left out.", "The defect's own relaxation in DD-RSH-CAM gained 0.02 eV at +1.", "These further numbers aren't settled. A state at a charge of 0 isn't counted, since some of the charge is in a band. If it is counted, then by DD-RSH-CAM's own states, at +1 and 0, (+1/0) lies 0.13 eV inside the conduction band. The energy of so spread an electron depends on the cell. At its one k-point, the perfect crystal's lowest empty level lies 0.74 eV above the conduction-band bottom, and the electron gains up to 0.40 eV by exchange with itself.", "A shallow level's depth isn't the hybrid's own, since the model takes the mass and permittivity that the study in r²SCAN used. In our tests on oxides of Zn, Cd or main-group metals, DD-RSH-CAM's gap was usually wider than the measured one, in nine of them by 0.7 eV on average. So this gap may be too wide, and levels may lie nearer one edge or both than is given."]}, "run_times": ["HSE06 single point, with a search for lower states, in our DFT code (112 atoms): 18 s on one H100.", "HSE06 relaxation, with a search for lower states, in our DFT code (112 atoms): 21 s on one H200.", "HSE06 band edges of the host in our DFT code (28 atoms): 30 s on 16 vCPUs (AMD EPYC).", "HSE06 relaxation of the host's own cell in our DFT code (28 atoms): 87 s on 8 vCPUs (AMD EPYC).", "HSE06 band edges of the host in our DFT code (28 atoms): 61 s on 8 vCPUs (AMD EPYC).", "HSE06 relaxation, with a search for lower states, in our DFT code, 2 runs (112 atoms): 697 to 1,486 s each on 16 vCPUs (Intel Xeon).", "DD-RSH-CAM single point, with a search for lower states, in our DFT code (112 atoms): 419 s on 16 vCPUs (AMD EPYC).", "DD-RSH-CAM relaxation, with a search for lower states, in our DFT code, 3 runs (112 atoms): 544 to 1,449 s each on 16 vCPUs (AMD EPYC, Intel Xeon).", "DD-RSH-CAM band edges of the host in our DFT code (28 atoms): 41 s on 16 vCPUs (AMD EPYC).", "DD-RSH-CAM relaxation of the host's own cell in our DFT code (28 atoms): 169 s on 8 vCPUs (Intel Xeon).", "DD-RSH-CAM band edges of the host in our DFT code (28 atoms): 123 s on 8 vCPUs (AMD EPYC).", "HSE06 single point of a reference in our DFT code, 2 runs (2 to 4 atoms): 28 to 37 s each on 8 vCPUs (AMD EPYC).", "r²SCAN single point, with a search for lower states, in our DFT code, 2 runs (112 atoms): 63 to 89 s each on 16 vCPUs (Intel Xeon).", "r²SCAN single point of a reference in our DFT code, 2 runs (2 to 4 atoms): 4 to 6 s each on 8 vCPUs (AMD EPYC)."]}